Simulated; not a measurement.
{"formula": "CsTeSe3", "space_group": "P2_1/c", "property": "point defect", "of": {"defect": "O on Se's site", "site": ["Se", "4e", 0.1151, 0.5975, 0.4678]}, "method": {"name": "HSE06 supercell at one k-point, with the atoms held where r²SCAN+rVV10 left them after a search in PBEsol, and corrected for its size", "program": "VASP 6.6.1, with our DFT code for the band gap and the permittivities, and pydefect 0.10.1 for the correction", "known_error": "This sort of defect wasn't checked systematically, but donors' levels deeper than 0.1 eV were 0.3 eV from measured ones on average, and anion vacancies' 0.5 eV."}, "notes": ["Charges from +4 to −2 were calculated, in a supercell of 60 atoms whose images lie 10.1 Å apart. There, at one mean-value k-point, away from Γ, VASP relaxed 26 defect structures with PBEsol, and then, with r²SCAN+rVV10, the best at each charge that the defect held. A relaxation stops, often at its first step in the second functional, once it is predicted to gain under 4 meV more in the first or 8 meV in the second, and that gain is counted. One that runs out of steps may have up to 50 meV left. The size correction (after Kumagai and Oba) uses a static permittivity of 8 to 23 by axis. Of three sites it is on the one that is lowest at a charge of 0, by 0.09 and 0.25 eV in PBEsol. Its other charges were started only there, and on another site its levels may differ.", "An electron that might trap itself beside it wasn't sought. Only the nearest neighbours are listed, so longer bonds may be left out.", "The remaining notes are on the crystal's structure and ground state.", "Without spin–orbit coupling, a narrow gap in r²SCAN+rVV10 of a compound of Sb, Te, Hg or Tl can be too wide as well as too narrow."], "caution": "Some of these results are doubtful; see the notes after them.", "structure": {"cell": {"a": 7.44, "b": 6.756, "c": 13.426, "beta": 95.66}, "sites": [["Cs", "4e", 0.1384, 0.1104, 0.3568], ["Te", "4e", 0.3762, 0.5663, 0.6246], ["Se", "4e", 0.1151, 0.5975, 0.4678], ["Se", "4e", 0.3469, 0.0059, 0.7095], ["Se", "4e", 0.4528, 0.1982, 0.5798]], "relaxed_in": "r²SCAN+rVV10", "starting_structure": "a calculated one from the Materials Project"}, "values": {"host_band_gap_eV": 1.3, "stable_charges": null, "transition_levels": [{"charges": "0/-2", "above_valence_band_eV": null, "below_conduction_band_eV": null}]}, "ground_state": {"method": "r²SCAN+rVV10", "program": "our DFT code", "energy_above_hull_meV_per_atom": 0, "magnetic_order": "none"}, "notes_on_the_results": {"notes": ["VASP then ran HSE06 on two of the defect's structures and on the perfect cell, with the atoms held. Those are the states that were stable in r²SCAN or might become so, and the hybrid hasn't tested any other charge. The valence-band top is the perfect cell's highest level, moved by r²SCAN's step from its k-point to the true top, and the gap of 1.3 eV is HSE06's by our DFT code. These values leave out spin–orbit coupling, which narrows the ground state's gap by 0.02 eV.", "As the Fermi level rises through the gap, the defect's charge seems to go from 0 to −2. (0/−2) isn't settled: at a charge of −1, its hole might trap itself in so polar a crystal, and no distortion that would trap it was calculated. Whatever that state's energy, the charges 0 and −2 cross 0.93 eV above the valence-band top and 0.38 eV below the conduction-band bottom. The charge of 0 may not be stable at all, since the state at a charge of −1 may lie lower. No positive state was found to be stable in the gap.", "Counting from the valence-band top, the study from r²SCAN+rVV10's energies, in the same gap, has (0/−2) unsettled at 0.73 eV.", "At a charge of 0, it has 1 Se at 1.84 Å and 1 Te at 2.18 Å, where Se had 1 Se at 2.39 Å and 1 Te at 2.73 Å, and lies 0.6 Å off the site. At a charge of −2, it has 1 Te at 1.90 Å, where Se had 1 Se at 2.39 Å and 1 Te at 2.73 Å (of which 1 Se is now 3.04 Å away).", "At a charge of −2 at least one starting structure didn't settle, or rearranged the whole cell, and is left out."]}, "run_times": {"this_property": ["Our DFT code, r²SCAN single point (20 atoms, 18 k-points): 13 s on 4 vCPUs (Intel Xeon 6975P-C).", "Our DFT code, r²SCAN single point (20 atoms, 60 k-points): 12 s on 16 vCPUs (AMD EPYC).", "Our DFT code, r²SCAN single point with band energies, 4 runs (20 atoms): from 16 s (18 k-points, bands at 10 k-points) to 97 s (18 k-points, bands at 26 k-points) on 4 vCPUs, summing to 4.0 min.", "Our DFT code, HSE06 single point with band energies (20 atoms, 24 k-points, bands at 3 k-points): 6.1 min on 32 vCPUs (Intel Xeon).", "Our DFT code, r²SCAN DFPT Γ-point phonons, permittivity and Born charges with their ground state (20 atoms, 36 k-points, further k-points of its own for the field's response): 4.0 min on 16 vCPUs (AMD EPYC).", "pydefect, finite-size charge corrections, 31 runs: 2 to 12 s each on 4 vCPUs (AMD EPYC), summing to 1.7 min.", "Its runs, timed or not, include those on the perfect crystal, and the semilocal search for the defect's structures."]}}